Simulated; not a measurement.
{"series": "Ir in the voids of amorphous Ta–Si–N with about 2.5 to 3 Ta to each Si", "what_changes": "the share of N", "about": "These values are gathered from the members' own records, and the series may have further members that aren't given here. A pair of members is compared in the methods that have both. The methods disagree on it if two put it in opposite orders, each by more than any stated margin, and it's otherwise too close to tell if one is within that margin. Signs are counted likewise. A percentage is null where the mean size is within the margin. Agreement between methods doesn't show that they're right.", "quantities": [{"quantity": "the mean solution energy of an extra atom that was put into a void, against its element, in eV", "methods_and_checks": ["Plane-wave PAW DFT, on paths that a learned potential proposed, in cells of 100 to 120 atoms that learned potentials quenched. The other methods are single points on them, and PBEsol's and RPBE's are scaled to their own volumes. This missed its check. It rests on three loose measurements of Cu's activation energy, with a mark of 25% on average. The last probably includes the energy of solution, and our mean top over the element is 58% under it. We found no value that we could use for amorphous Ta–N, Ta–Si–N, Ti–Si–N, W–N or a carbide. In 32 scored cases in metallic glasses the same barrier was on average 53% off, and too low in all. So these single hops' barriers and rates shouldn't be taken for those of long-range diffusion. No solution energy was checked. Sites differ, so in nitrides and carbides a case's mean solution energy has a standard error of about 0.24 eV (34% of its typical size), and its mean barrier one of 0.23 eV (18%). In other hosts those are 0.16 eV (26%) and 0.18 eV (16%)."], "members": [{"member": "amorphous Ta₇₅Si₂₅", "r²SCAN": -0.2, "PBEsol": -0.11, "RPBE": -0.18}, {"member": "amorphous Ta₅₀Si₂₀N₃₀", "note": "In 3 of 6 places it took a host atom's site. Its record has doubts on 1 of 6 places.", "PBEsol": -0.41, "RPBE": -0.47}, {"member": "amorphous Ta₃₆Si₁₄N₅₀"}]}, {"quantity": "the mean barrier of the lowest single hop that was found from where it came to rest, in eV", "methods_and_checks": ["Plane-wave PAW DFT, on paths that a learned potential proposed, in cells of 100 to 120 atoms that learned potentials quenched. The other methods are single points on them, and PBEsol's and RPBE's are scaled to their own volumes. This missed its check. It rests on three loose measurements of Cu's activation energy, with a mark of 25% on average. The last probably includes the energy of solution, and our mean top over the element is 58% under it. We found no value that we could use for amorphous Ta–N, Ta–Si–N, Ti–Si–N, W–N or a carbide. In 32 scored cases in metallic glasses the same barrier was on average 53% off, and too low in all. So these single hops' barriers and rates shouldn't be taken for those of long-range diffusion. No solution energy was checked. Sites differ, so in nitrides and carbides a case's mean solution energy has a standard error of about 0.24 eV (34% of its typical size), and its mean barrier one of 0.23 eV (18%). In other hosts those are 0.16 eV (26%) and 0.18 eV (16%)."], "members": [{"member": "amorphous Ta₇₅Si₂₅", "PBEsol": 1.1, "RPBE": 1.05}, {"member": "amorphous Ta₅₀Si₂₀N₃₀", "note": "In 3 of 6 places it took a host atom's site. Its record has doubts on 1 of 6 places.", "r²SCAN": 1.52, "PBEsol": 1.48, "RPBE": 1.39}, {"member": "amorphous Ta₃₆Si₁₄N₅₀", "note": "Its record has doubts on 2 of 6 places.", "r²SCAN": 1.69, "PBEsol": 1.63, "RPBE": 1.6}]}, {"quantity": "the mean energy at that hop's top, against the guest's element, in eV", "methods_and_checks": ["Plane-wave PAW DFT, on paths that a learned potential proposed, in cells of 100 to 120 atoms that learned potentials quenched. The other methods are single points on them, and PBEsol's and RPBE's are scaled to their own volumes. This missed its check. It rests on three loose measurements of Cu's activation energy, with a mark of 25% on average. The last probably includes the energy of solution, and our mean top over the element is 58% under it. We found no value that we could use for amorphous Ta–N, Ta–Si–N, Ti–Si–N, W–N or a carbide. In 32 scored cases in metallic glasses the same barrier was on average 53% off, and too low in all. So these single hops' barriers and rates shouldn't be taken for those of long-range diffusion. No solution energy was checked. Sites differ, so in nitrides and carbides a case's mean solution energy has a standard error of about 0.24 eV (34% of its typical size), and its mean barrier one of 0.23 eV (18%). In other hosts those are 0.16 eV (26%) and 0.18 eV (16%)."], "members": [{"member": "amorphous Ta₇₅Si₂₅", "PBEsol": 0.99, "RPBE": 0.86}, {"member": "amorphous Ta₅₀Si₂₀N₃₀", "note": "In 3 of 6 places it took a host atom's site. Its record has doubts on 1 of 6 places.", "r²SCAN": 0.91, "PBEsol": 1.07, "RPBE": 0.92}, {"member": "amorphous Ta₃₆Si₁₄N₅₀"}]}]}